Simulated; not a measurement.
{"formula": "SeI3", "space_group": "C2/m", "property": "band gap", "method": {"name": "HSE06, without phonons or spin–orbit coupling, but for the values that name the coupling", "program": "dft", "known_error": "In our tests on 150 semiconductors to which it gave 1 to 4 eV, HSE06 missed the measured gap by 0.3 eV on average, and was up to about 1 eV too narrow in ionic ones."}, "notes": ["HSE06's band edges were sought on its k-mesh, at points where the ground state's bands lie at or near their edges, and where its own levels pointed to a narrower gap. So a place that symmetry doesn't fix is usually taken from those bands, and is only rough.", "The change that spin–orbit coupling makes to the gap is from HSE06 made self-consistent with it.", "In our tests on 16 gaps under 4 eV, HSE06 with the coupling was 0.2 eV narrower than measured on average, and it can be 1 eV narrower in an ionic crystal.", "Coordinates of k are in the reciprocal axes of the conventional cell."], "values": {"band_gap_eV": 1.73, "gap_type": "indirect", "valence_top_at": "zone-boundary point k = (0.5, 0.5, −0.5)", "conduction_bottom_at": "near k = (0.4, 0, −0.09)", "least_direct_gap_eV": 2.12, "least_direct_gap_at": "zone-boundary point k = (0.5, 0.5, −0.5)", "band_gap_with_spin_orbit_eV": 1.66, "least_direct_gap_with_spin_orbit_eV": 2.01}, "structure": {"cell": {"a": 15.546, "b": 9.288, "c": 4.525, "beta": 98.89}, "sites": [["Se", "4i", 0.0757, 0, 0.1029], ["I", "4i", 0.3093, 0, 0.4537], ["I", "8j", 0.1228, 0.2368, 0.8212]], "relaxed_in": "r²SCAN+rVV10", "starting_structure": "a calculated one from the Open Quantum Materials Database"}, "ground_state": {"method": "r²SCAN+rVV10", "program": "dft", "energy_above_hull_meV_per_atom": 0, "band_gap_eV": 1.3, "band_gap_with_spin_orbit_eV": 1.23, "magnetic_order": "none"}, "notes_on_the_results": {"notes": ["The remaining notes are on the crystal's structure and ground state.", "The crystal's relaxation began in space group Cm with 8 atoms in the primitive cell, and ended within 0.03 Å of the higher symmetry of space group C2/m."]}, "run_times": {"this_property": ["HSE06 single point with band energies, 2 runs (8 atoms): 9 s (12 k-points, bands at 2 k-points) and 31 s (45 k-points, bands at 10 k-points) on 16 vCPUs.", "HSE06+SOC single point with band energies (8 atoms, 12 k-points, bands at 2 k-points): 92 s on 16 vCPUs (Intel Xeon 6975P-C).", "Together these used 35 vCPU-minutes."]}}